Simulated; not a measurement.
{"formula": "Ca2ScCrO6", "space_group": "P2_1/c", "property": "electronic permittivity and Born charges", "method": {"name": "HSE06 perturbation theory, with the ions held, on the structure from r²SCAN+U (U = 1 eV on Cr), in its magnetic order", "program": "dft", "known_error": "In our tests of HSE06 on 15 magnetic insulators, beside four in which it gave no value or didn't finish, the electronic permittivity was typically 6% from the measured one, and no crystal's mean error was much over 10%, except in two compounds of Eu, whose values were 20 and 51% too high."}, "notes": ["The indices and the reflectance, at normal incidence, hold well below the gap and above the vibrations, and the polarisability is by Clausius and Mossotti's relation. A single permittivity is a mean over directions, and the single index and the reflectance follow from the mean electronic permittivity. The principal indices are listed lowest first, and the birefringence is their spread.", "Tensors have x along a and y in the plane of a and b, and a Born tensor is that of the atom at its site's listed position, with a row for each direction of the field. An element's sites are numbered in the structure's order.", "The structure's stability wasn't tested in HSE06.", "The remaining notes are on the crystal's structure and ground state.", "r²SCAN+U can choose the wrong magnetic order, or give one to a crystal that really has none."], "caution": "Some of these results are doubtful; see the notes after them.", "values": {"electronic_permittivity": 5.66, "refractive_index": 2.38, "principal_refractive_indices": [2.342, 2.398, 2.4], "birefringence": 0.058, "reflectance_below_the_gap": 0.167, "electronic_polarisability_Å3_per_formula_unit": 16.4, "electronic_permittivity_tensor": [[5.71, 0, -0.1], [0, 5.76, 0], [-0.1, 0, 5.53]], "born_charges_e": [{"site": "Ca", "mean": 2.4, "tensor": [[2.5, -0.32, -0.15], [0, 2.36, 0.1], [0.07, 0.21, 2.36]]}, {"site": "Sc", "mean": 5.3, "tensor": [[5.28, -0.73, 0.87], [0.52, 5.3, 0.11], [-0.75, 0.34, 5.31]]}, {"site": "Cr", "mean": 7.32, "tensor": [[7.56, 0.03, -0.68], [0.52, 7.45, -0.37], [0.18, -0.04, 6.96]]}, {"site": "O1", "mean": -2.85, "tensor": [[-1.97, -0.02, -0.46], [-0.17, -1.71, 0.25], [-0.4, 0.12, -4.86]]}, {"site": "O2", "mean": -2.99, "tensor": [[-3.88, 1.52, 0.29], [1.63, -3.21, -0.21], [0.24, -0.09, -1.86]]}, {"site": "O3", "mean": -2.88, "tensor": [[-3.06, -1.37, 0.22], [-1.6, -3.82, 0.27], [0.38, 0.29, -1.77]]}]}, "structure": {"cell": {"a": 5.346, "b": 5.494, "c": 9.327, "beta": 124.47}, "sites": [["Ca", "4e", 0.2599, 0.0494, 0.7512], ["Sc", "2a", 0, 0, 0], ["Cr", "2d", 0.5, 0, 0.5], ["O", "4e", 0.1816, 0.0241, 0.262], ["O", "4e", 0.2647, 0.6885, 0.0395], ["O", "4e", 0.3526, 0.216, 0.0448]], "relaxed_in": "r²SCAN+U (U = 1 eV on Cr)", "starting_structure": "a calculated one from the Alexandria database"}, "ground_state": {"method": "r²SCAN+U", "program": "dft", "energy_above_hull_meV_per_atom": 84, "magnetic_order": "ferromagnetic"}, "notes_on_the_results": {"notes": ["Where the gap without exact exchange is narrow or closed, as it is here, HSE06's electronic permittivity can be far off.", "The remaining notes are on the crystal's structure and ground state.", "The gap depends on the magnetic order: on the k-points of the final runs in r²SCAN+U, an order with opposed spins at +8.7 meV per Cr has a gap about 0.4 eV wider than the given order's.", "In our tests on oxides of tetravalent or pentavalent Cr, so narrow a gap in r²SCAN with a U was typically a quarter of HSE06's. So it may be several times too narrow, though the only one that we could set against measurement was too wide."]}, "run_times": {"this_property": ["HSE06 single point (20 atoms, 36 k-points, spin-polarised): 7.0 min on 16 vCPUs (Intel Xeon).", "HSE06 DFPT permittivity and Born charges with their ground state (20 atoms, 36 k-points, further k-points of its own for the field's response, spin-polarised): 9.8 min on 32 vCPUs (Intel Xeon).", "Together these used 7.1 vCPU-hours."]}}